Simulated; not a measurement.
{"material": "amorphous Ta₀.₈La₀.₂O₂.₃ on GaN", "family": "amorphous insulators on GaN and silicon carbide", "design": {"channel": "GaN", "host": "Ta", "guest": "La", "share": 0.2, "nitrogen": 0}, "what": "band alignment of amorphous Ta₀.₈La₀.₂O₂.₃ on GaN(0001)", "method": "The line-up is the mean of 10 stacks in r²SCAN, and the insulator's edges are the median of 6 vibrating cells in dielectric-dependent PBE0. All were quenched with the learned potential PET-MAD. The channel's edges are HSE06's, with spin–orbit coupling. The code is our DFT code, but for the channel's lattice and spin–orbit shift and the permittivity, which are VASP's. The interfaces are abrupt, with no interlayer. A stack has a gap if r²SCAN gives it over 0.3 eV at its one k-point. The others are averaged in, and the barriers are unsound if they are the majority. The optical permittivity is from r²SCAN in VASP.", "check_against_measurements": {"summary": "Barriers for holes were compared with 18 photoemission values from three groups, mostly of simple oxides on GaN. A change of insulator within one group's values was 0.63 eV off, against 1.03 eV for predicting no change, but among the metal oxides alone it was hardly better than predicting no change. Barriers for electrons failed the same check (1.6 eV off, no better than no change), and oxynitrides, the interface's own dipole and the other properties are unchecked.", "properties": {"barrier for holes": {"bar": "missed, with an error in a change of 0.63 eV, where 0.5 was allowed and predicting no change gives 1.03", "least_change_taken_as_resolved": "0.65 eV"}}, "failed": {"barrier for electrons": "an error in a change of 1.63 eV, against a bar of 0.50 and 1.60 for predicting no change"}}, "known_limit": "Against 12 measured cases on GaN and SiC, ten of this method's conduction edges were within about 0.8 eV, as often high as low. MgO's was about 3 eV too low, and that of an oxide of Al and Ti 1.5 eV too high. So a change in the barrier for electrons between insulators was no better than predicting none.", "caveats": ["By our own rule, a cell is partly crystallised if its cations' strongest Bragg peak is over half a perfect crystal's. Glassy ones have 0.15 to 0.4 of it, and some lie between.", "The hybrid's gaps of these glasses can miss those of real films by about 2 eV either way. Silica's is 9.9 eV against a measured 8.9 (Afanas'ev and Stesmans, 2000), and MgO's barriers on GaN are 2.3 eV for holes and 0.1 for electrons, against a measured 1.2 and 2.8 (Supardan and colleagues, 2019)."], "against_photoemission": "This very pair wasn't compared. In the check's Ta₂O₅ on GaN, the insulator's conduction edge over the channel's valence edge is 0.78 eV above one group's measured value, and the barrier for holes is 0.44 eV above one group's measured value. This design may miss by another amount.", "percent_of_stacks_with_a_gap": 100.0, "channel_gap_ev": 3.154, "values": {"electron_barrier_ev": 1.546, "hole_barrier_ev": 0.99, "insulator_gap_ev": 5.689, "density_g_cm3": 6.934, "optical_permittivity": 3.995}, "standard_errors_of_sampling": {"electron_barrier_ev": 0.085, "hole_barrier_ev": 0.083, "insulator_gap_ev": 0.113, "density_g_cm3": 0.103, "optical_permittivity": 0.081}, "partly_crystallised_but_counted_with_the_rest": {"stacks": "0 of 10", "cells_of_the_glass": "0 of 6"}, "definitions": "The barrier for holes is the channel's valence edge less the insulator's, and that for electrons is the insulator's conduction edge less the channel's. By our own rule, the glass's valence edge passes over one filled level for every 20 anions, which in oxides usually puts it 0.2 to 0.7 eV under the highest, and with nitrogen can put it further. Its conduction edge passes over up to as many empty levels that are spread over fewer than ten atoms.", "run_times": ["r²SCAN and HSE06 on the channel's crystal in our DFT code (4 atoms): 11 s on 16 vCPUs (Intel Xeon).", "melt, quench and vibrations of the glass with PET-MAD, 6 runs (99 atoms): 1,501 to 2,446 s each on 4 vCPUs (AMD EPYC).", "r²SCAN relaxation of the glass in our DFT code, 6 runs (99 atoms): 170 to 598 s each on 16 vCPUs (AMD EPYC, Intel Xeon).", "levels of the glass in our DFT code, once with HSE06 and twice with dielectric-dependent PBE0, 6 runs (99 atoms): 294 to 474 s each on 16 vCPUs (AMD EPYC, Intel Xeon).", "melt and quench of the insulator on the channel with PET-MAD, 10 runs (276 atoms): 881 to 4,053 s each on 16 vCPUs (AMD EPYC, Intel Xeon).", "r²SCAN relaxation of the stack in our DFT code, 10 runs (366 atoms): 393 to 1,112 s each on 16 vCPUs (AMD EPYC, Intel Xeon)."]}